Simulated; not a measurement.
{"title": "A matched pair for the selective deposition of HfO₂: Hf(MeCp)₂Me(OMe), with EtOH as the inhibitor, on W(110) and on Si₃N₄", "precursor": "Hf(MeCp)₂Me(OMe) [methoxo(methyl)bis(methylcyclopentadienyl)hafnium]", "inhibitor": "EtOH [ethanol]", "co-reactant": "H₂O [water]", "series": ["Selective deposition: each precursor, after EtOH [ethanol], on two surfaces. The first is bare W(110), and the second is amorphous Si₃N₄ with 4.3 NH₂ and 4.3 NH per nm²", "Selective deposition: Hf(MeCp)₂Me(OMe) [methoxo(methyl)bis(methylcyclopentadienyl)hafnium], after each inhibitor, on two surfaces. The first is bare W(110), and the second is amorphous Si₃N₄ with 4.3 NH₂ and 4.3 NH per nm²"], "method": "Plane-wave PAW DFT, on periodic slabs. Learned potentials quenched any glass and proposed the poses and paths, and r²SCAN+rVV10 refined the lowest, so it gives the structures, bond lengths and charges. The other functionals' energies are single points on those structures, with hybrids only where the slab has a gap. A lower pose or path may exist, and only a few sorts of first reaction were searched. On a layer those were up to three sorts at what is left of the surface, and one attack on the inhibitor.", "known_errors": "Such calculations failed our test of whether they predict a measured selectivity. A kinetic rule, which we fixed beforehand, turned their energies into a call of growth on one surface, on the other, or with no selectivity. It was right for 22 of 50 published cases (44%), where always saying “no selectivity” is right for 25. Of the 25 selective cases it got 6 and had 3 backwards, and it called 9 of the other 25 selective. Where all the functionals agreed it was right for 19 of 38. On 24 further cases it got 11, as does that same guess. This tests the slabs, the energies and that rule together, and says nothing of any one energy's accuracy. The simpler comparisons of rates that are given here weren't tested themselves, and neither they nor the methods' agreement should be read as a forecast of whether or where a film grows. Each surface is one small, ideal patch, which is taken to stay as it is. A rate is that of the most reactive site that was found, however scarce, so a face with few such sites can seem as reactive as one with many. Steps, grain boundaries, dirt, later reactions, the precursor's decomposition in the gas and the growth of nuclei are left out, so a ratio of first steps' rates isn't a film's selectivity. This method's transition states missed our check against measurements: r²SCAN+rVV10 put 18 of 19, mostly of small molecules on silicon and metals, lower against the gas than experiments do, and was off by 0.38 eV on average (76% of their mean size, or 3.7 decades in a rate at 250 °C), and rev-vdW-DF2 by 0.30 eV (59%). A second check judged r²SCAN+rVV10's mean errors by pass marks that we fixed beforehand. Its measurements are mostly of small molecules, and its desorptions mostly of weakly bound ones, near 200 K. The 55 free-energy barriers to desorption from metals were 22% off, mostly too high, which passes, but is no better than guessing one value for all (rev-vdW-DF2 was 30% off, mostly too low, and misses). Without Au and Ag r²SCAN+rVV10's error is 32%, which would miss. The 31 on bare oxides and graphite were 18% off, which passes (rev-vdW-DF2 was 29% off, and misses). The 20 prefactors of desorption were 1.5 decades off, mostly too high, which only just passes, but is no better than guessing one value for all. The 16 free-energy barriers to a first reaction on metals were 26% off, mostly too low, which misses (rev-vdW-DF2 was 26% off, mostly too low, and misses). The 14 free-energy barriers to a layer's decomposition on metals were 51% off, mostly too high, which misses, and is no better than guessing one value for all (rev-vdW-DF2 was 50% off, and misses). The worst was four times too high, in a perfect layer that left its fragments no free site, and 3 more layers gave no value. The 10 chances that a precursor reacts at a collision were 4.2 decades off, too high in 8, which misses, and is no better than guessing one value for all (rev-vdW-DF2 was 4.0 decades off, too high in 8, and misses). About half of those references are our estimates from the dose that saturates a face, whereas the calculation is for its best site. The 12 chances that H₂ or CH₄ reacts at a collision with a metal were 1.6 decades off, too high in 12, which passes (rev-vdW-DF2 was 1.0 decades off, too high in 10, and passes). The 43 full layers' densities were 27% off, which misses. On metals the outcome was right for 42 of 43 molecules that react on heating, and 18 of 27 that leave whole, which misses. Another 5 of its slowest cases hadn't ended. No rate was checked for a precursor of Mo, Ru or Hf, on a native oxide, or for any precursor on a layer. The Si₃N₄ slab isn't in its lowest form. The values here count from the slab as it was prepared, unless they say otherwise.", "definitions": "Energies are electronic ones, in eV, with no zero-point term. A binding energy, a top and a reaction energy count from the surface and the molecule apart, and are negative where they lie lower. A reaction's top is its highest saddle, or what stands in for one, and its products may lie higher still. Its barrier is that top above the whole molecule's bound state, as it's given. No barrier was searched between that state and the gas or a path's start, so the desorption barrier is taken as the binding's size. A reaction's values are those of the site where its path was followed, and its product may lie lower at another. A table of the fastest reaction's rates takes each method's own fastest at each temperature. But on a layer each reaction's way in from the gas was followed too, and gives the top where it's the harder step. A layer's loss counts from the intact layer, with any co-reactant apart. It's that of one of the better-held molecules, so a weaker one may go sooner, and the last ones later. A method that has no value for it is given r²SCAN+rVV10's in the fates. Those and the uptakes are a freshly dosed layer's, before any co-reactant. A star marks what is bound to the surface, and ·H a molecule or ligand that has taken up a hydrogen.", "rates": {"about": "Rates are by transition-state theory, from each named method's energies on r²SCAN+rVV10's structures, with a value for each temperature. The spread is the range of the methods' logarithms. rev-vdW-DF2 and optB88-vdW are close kin, so their agreement shows little. Gases are ideal, with their translation, rigid rotation, symmetry number and spin. Calculated vibrations are r²SCAN+rVV10's harmonic ones, of the whole molecule and of the surface's light atoms that it engages. A small imaginary one counts as real, and any under 50 cm⁻¹ is raised to that. Estimated vibrations come from a rule of ours, which turns a gas's rigid motions into soft vibrations and is fitted to calculated ones, so their prefactors are only typical ones. On 919 calculated states, most of them outside that fit, it misses the free energy's thermal part by 12% on average (about 13-fold in a rate at 280 °C), and by far more with bulky ligands, so it's shifted to match a like calculated state where there is one. For a bulky precursor that is bonded or reacting on an insulator's layer, that shift instead comes from fits of ours to how tightly its structure is held, made on about 4,000 calculated states. With each face left out in turn, they miss those states' thermal part by 5% on average (about threefold in a rate at 250 °C). They're less sure in the most crowded states, and at a top that is no saddle. On a conductor's layer the same fits are used, and are less sure, since they were made on insulators. They're corrected there by half of their mean miss on the clean face, for that precursor or else for others. Every site is taken to cover 0.2 nm², to match the calculated one, to ignore its neighbours and to trap each molecule that strikes it while it's empty. Desorption follows from that by detailed balance. “At once” marks a constant over kT/h, about 10¹³ s⁻¹, where this theory fails and no spread is given. A reaction's rate is how fast an unreacted site is converted for good, if that were its only reaction. A product can fall back until its by-product leaves, or until a further step uses it up, which is assumed to take a second. Only the time that a site spends unreacted is counted, so a rate can exceed that step's. A layer's group that leaves as a molecule counts as lost only once it's in the gas. An H atom that splits off an arriving molecule on a metal is assumed not to return. The rate includes the wait for a molecule, so it can't exceed the collisions, and methods that all reach that limit may still differ on the barrier. Tunnelling, other conformers and a weakly bound molecule's free gliding are left out, so the spread isn't the whole error. These are single steps on an ideal face, and not rates of growth.", "celsius": [150, 250, 350], "pressures_Pa": {"precursor": 10, "inhibitor": 100, "co-reactant": 100}}, "surfaces": {"W(110)": {"is": "bare W(110)", "work_function_eV": {"r²SCAN+rVV10": 4.99}}, "Si₃N₄": {"is": "amorphous Si₃N₄ with 4.3 NH₂ and 4.3 NH per nm²", "note": "This is one patch of 1.2 nm² of one glass, whose sites differ from each other and from other patches'. Its top has tetrahedra that share an edge, which may be unusually reactive.", "slab's_band_edges_from_the_vacuum_eV": {"r²SCAN+rVV10": {"highest_filled": -4.53, "lowest_empty": -0.76}, "HSE06-D3(BJ)": {"highest_filled": -5.15, "lowest_empty": -0.75}}}}, "precursor_on_the_clean_surfaces": {"Si₃N₄": {"cell": "1.16 nm², 105 atoms before the gas, 1×1 k-points and 540 eV", "whole_molecule": {"held_by": "1 hydrogen bond between its O and the face's H", "shortest_distances_Å": {"its O to the face's H": 2.02}, "bader_charge_of_the_bound_molecule_e": 0.0, "binding_energy_eV": {"r²SCAN+rVV10": -1.04, "rev-vdW-DF2": -0.92, "optB88-vdW": -1.24, "HSE06-D3(BJ)": -1.2, "ωB97M-V": -1.17, "spread": "0.32 eV (31%)"}, "vibrations": "calculated", "desorption": {"log10_prefactor_per_second_at_250_C": 19.7, "log10_rate_constant_per_second": {"r²SCAN+rVV10": [8.5, 10.7, 12.1], "rev-vdW-DF2": [10.1, 11.9, "at once"], "optB88-vdW": [6.3, 8.8, 10.6], "HSE06-D3(BJ)": [6.7, 9.2, 10.9], "ωB97M-V": [7.0, 9.5, 11.1], "spread": [3.8, 3.1, null]}}}, "fastest_reaction_by_r²SCAN+rVV10_at_250_C": {"equation": "N–H* + Hf(MeCp)₂Me(OMe) → N–Hf(MeCp)₂Me* + MeOH", "sort": "exchange of its OMe with the face's N–H", "lengths_at_its_top_Å": {"N–H, parting": 1.39, "H–O, forming": 1.12, "Hf–N, forming": 2.31}, "reaction_energy_with_the_by_product_in_the_gas_eV": {"r²SCAN+rVV10": -0.12, "rev-vdW-DF2": -0.03, "optB88-vdW": -0.28, "HSE06-D3(BJ)": -0.44, "ωB97M-V": -0.35, "spread": "0.41 eV (342%)"}, "desorption_barrier_of_the_by_product_eV": {"r²SCAN+rVV10": 0.32, "rev-vdW-DF2": 0.24, "optB88-vdW": 0.33, "HSE06-D3(BJ)": 0.27, "ωB97M-V": 0.28, "spread": "0.09 eV (28%)"}, "vibrations": "calculated", "log10_prefactor_per_second_at_250_C": 10.8}, "other_reactions": [{"equation": "N–H* + Hf(MeCp)₂Me(OMe) → N–Hf(MeCp)₂(OMe)* + CH₄", "r²SCAN+rVV10": {"reaction_energy_with_the_by_product_in_the_gas_eV": -1.95}}]}}, "inhibitor_on_the_clean_surfaces": {"W(110)": {"cell": "1.13 nm², 64 atoms before the gas, 3×3 k-points and 540 eV", "whole_molecule": {"held_by": "1 bond between its O and the face's W", "shortest_distances_Å": {"its O to the face's W": 2.19}, "bader_charge_of_the_bound_molecule_e": 0.0, "binding_energy_eV": {"r²SCAN+rVV10": -1.14, "rev-vdW-DF2": -0.96, "optB88-vdW": -1.0, "spread": "0.18 eV (16%)"}, "vibrations": "calculated", "desorption": {"log10_prefactor_per_second_at_250_C": 16.3, "log10_rate_constant_per_second": {"r²SCAN+rVV10": [4.0, 6.3, 7.9], "rev-vdW-DF2": [6.1, 8.0, 9.4], "optB88-vdW": [5.6, 7.7, 9.1], "spread": [2.1, 1.7, 1.5]}}}, "fastest_reaction_by_r²SCAN+rVV10_at_250_C": {"equation": "EtOH → OEt* + H*, by O–H scission", "sort": "scission of its O–H bond", "lengths_at_its_top_Å": {"O–H, parting": 1.18}, "bader_charge_of_the_gas's_atoms_at_its_end_e": -1.14, "barrier_eV": {"r²SCAN+rVV10": 0.31, "rev-vdW-DF2": 0.32, "optB88-vdW": 0.37, "spread": "0.06 eV (19%)"}, "top_eV": {"r²SCAN+rVV10": -0.83, "rev-vdW-DF2": -0.65, "optB88-vdW": -0.63, "spread": "0.20 eV (24%)"}, "vibrations": "calculated", "log10_prefactor_per_second_at_250_C": 12.6}, "log10_rate_of_the_fastest_reaction_per_site_per_second": {"r²SCAN+rVV10": [5.6, 5.5, 5.5], "rev-vdW-DF2": [5.6, 5.5, 5.5], "optB88-vdW": [5.6, 5.5, 5.5], "spread": [0.0, 0.0, 0.0]}, "other_reactions": [{"equation": "EtOH → C₂H₅O* + H*, by C–H scission", "doubts": ["Some of these results are doubtful; see the notes after them."], "r²SCAN+rVV10": {"top_eV": -0.48}, "notes_on_the_results": {"doubts": ["Its reaction energy is that of a lower form of the product, to which no way was calculated."]}}]}, "Si₃N₄": {"cell": "1.16 nm², 105 atoms before the gas, 1×1 k-points and 540 eV", "whole_molecule": {"held_by": "1 hydrogen bond between its H and the face's N and 2 hydrogen bonds between its O and the face's H", "shortest_distances_Å": {"its H to the face's N": 1.91, "its O to the face's H": 2.01}, "bader_charge_of_the_bound_molecule_e": -0.04, "binding_energy_eV": {"r²SCAN+rVV10": -0.88, "rev-vdW-DF2": -0.81, "optB88-vdW": -0.9, "HSE06-D3(BJ)": -0.88, "ωB97M-V": -0.84, "spread": "0.09 eV (10%)"}, "vibrations": "calculated", "desorption": {"log10_prefactor_per_second_at_250_C": 16.6, "log10_rate_constant_per_second": {"r²SCAN+rVV10": [7.3, 9.1, 10.3], "rev-vdW-DF2": [8.1, 9.7, 10.8], "optB88-vdW": [7.1, 8.9, 10.1], "HSE06-D3(BJ)": [7.4, 9.1, 10.3], "ωB97M-V": [7.8, 9.5, 10.6], "spread": [1.0, 0.8, 0.7]}}}, "fastest_reaction_by_r²SCAN+rVV10_at_250_C": {"equation": "EtOH → OEt* + H*, by O–H scission, opening one of the face's Si–N bonds", "doubts": ["Some of these results are doubtful; see the notes after them."], "sort": "scission of its O–H bond", "lengths_at_its_top_Å": {"O–H, parting": 1.87, "N–Si, parting": 1.9, "H–N, forming": 1.02, "O–Si, forming": 2.41}, "bader_charge_of_the_gas's_atoms_at_its_end_e": -0.49, "barrier_eV": {"r²SCAN+rVV10": 1.29, "rev-vdW-DF2": 1.23, "optB88-vdW": 1.26, "HSE06-D3(BJ)": 1.37, "ωB97M-V": 1.35, "spread": "0.14 eV (11%)"}, "top_eV": {"r²SCAN+rVV10": 0.41, "rev-vdW-DF2": 0.42, "optB88-vdW": 0.36, "HSE06-D3(BJ)": 0.49, "ωB97M-V": 0.51, "spread": "0.15 eV (37%)"}, "vibrations": "calculated", "log10_prefactor_per_second_at_250_C": 11.8, "notes_on_the_results": {"doubts": ["Its reaction energy is that of a lower form of the product, to which no way was calculated."]}}, "log10_rate_of_the_fastest_reaction_per_site_per_second": {"r²SCAN+rVV10": [-4.8, -3.8, -3.2], "rev-vdW-DF2": [-4.9, -3.9, -3.7], "optB88-vdW": [-4.2, -3.3, -2.9], "HSE06-D3(BJ)": [-5.8, -4.6, -3.9], "ωB97M-V": [-6.0, -4.8, -3.9], "spread": [1.8, 1.5, 1.0]}, "other_reactions": [{"equation": "NH₂* + EtOH → OEt* + NH₃", "r²SCAN+rVV10": {"top_eV": 0.7, "reaction_energy_with_the_by_product_in_the_gas_eV": -0.73}}]}}, "inhibitor_layers": {"W(110)": {"form": "a layer of C₂H₅O from EtOH, held by O–W bonds (EtOH → C₂H₅O* + ½ H₂)", "molecules_in_the_cell": 10, "molecules_per_nm2": 6.7, "height_Å": 4.8, "bonds_to_the_face": {"O–W": {"for_each_molecule": 2.0, "mean_Å": 2.15}}, "share_of_the_face_hidden_from_above": 0.98, "widest_opening_from_above_Å": 0.6, "widest_opening_with_one_missing_Å": 1.3, "energy_of_adding_the_first_eV": {"r²SCAN+rVV10": -1.84, "rev-vdW-DF2": -1.68, "optB88-vdW": -1.75, "spread": "0.16 eV (9%)"}, "loss_by_heat": {"equation": "C₂H₅O* → C₂H₅* + O*", "doubts": ["Some of these results are doubtful; see the notes after them."], "top_eV": {"r²SCAN+rVV10": 0.79, "rev-vdW-DF2": 0.81, "optB88-vdW": 0.82, "spread": "0.03 eV (4%)"}, "reaction_energy_eV": {"r²SCAN+rVV10": -1.39, "rev-vdW-DF2": -1.13, "optB88-vdW": -1.13, "spread": "0.26 eV (19%)"}, "vibrations": "calculated and estimated", "log10_rate_of_crossing_its_top_per_molecule_per_second": {"r²SCAN+rVV10": [4.7, 6.3, 7.5], "rev-vdW-DF2": [4.4, 6.1, 7.3], "optB88-vdW": [4.2, 6.0, 7.2], "spread": [0.5, 0.3, 0.3]}, "notes_on_the_results": {"doubts": ["In C₂H₅O* → C₂H₅* + O* nothing was followed to the gas. Its products lie where the path ended, which may be far above their lowest places. So the molecule may decompose nearly as fast as it crosses that top.", "A path with a saddle 0.19 eV lower was passed over, for its poorer product or its other stages.", "The layer is crowded, in that its weakest molecule gains 1.1 eV less than a lone one in r²SCAN+rVV10. Any one molecule's loss can relieve that, so a fast loss may only thin the layer."]}}, "loss_by_H₂O": {"equation": "C₂H₅O* + H₂O → EtOH + OH*", "doubts": ["Some of these results are doubtful; see the notes after them."], "top_eV": {"r²SCAN+rVV10": -0.53, "rev-vdW-DF2": -0.34, "optB88-vdW": -0.36, "spread": "0.19 eV (36%)"}, "reaction_energy_with_the_by_product_in_the_gas_eV": {"r²SCAN+rVV10": -0.55, "rev-vdW-DF2": -0.47, "optB88-vdW": -0.39, "spread": "0.16 eV (29%)"}, "vibrations": "calculated", "log10_rate_per_molecule_per_second": {"r²SCAN+rVV10": [5.8, 5.6, 5.3], "rev-vdW-DF2": [5.2, 4.6, 4.0], "optB88-vdW": [5.4, 4.7, 4.2], "spread": [0.6, 1.0, 1.3]}, "notes_on_the_results": {"doubts": ["This is of H₂O's binding. The face has rearranged under the bound molecule, in that 1 of its W–O bonds parted. The binding includes that, and no barrier to it was searched for.", "The layer is crowded, in that its weakest molecule gains 1.1 eV less than a lone one in r²SCAN+rVV10. Any one molecule's loss can relieve that, so a fast loss may only thin the layer."]}}}, "Si₃N₄": {"form": "a layer of C₂H₅O and H from EtOH, held by O–Si bonds, in which each molecule has opened one of the face's own bonds (EtOH → C₂H₅O* + H*)", "doubts": ["Some of these results are doubtful; see the notes after them."], "molecules_in_the_cell": 2, "molecules_per_nm2": 1.7, "height_Å": 3.8, "bonds_to_the_face": {"O–Si": {"for_each_molecule": 1.0, "mean_Å": 1.65}}, "share_of_the_face_hidden_from_above": 0.34, "widest_opening_from_above_Å": 6.7, "widest_opening_with_one_missing_Å": 8.9, "face's_protons_left_in_the_cell": {"N–H": 17}, "energy_of_adding_the_first_eV": {"r²SCAN+rVV10": -1.98, "rev-vdW-DF2": -1.71, "optB88-vdW": -1.88, "HSE06-D3(BJ)": -1.9, "ωB97M-V": -1.98, "spread": "0.27 eV (14%)"}, "notes_on_the_results": {"doubts": ["By r²SCAN+rVV10 this form wouldn't be taken up in 100 s at 100 Pa and then stay for a second, between 100 and 300 °C, so the layer may not form.", "The layer that we call full hides 34% of the face, not counting the face's own groups, and has an opening 6.7 Å wide. One more molecule can be added, and only our criterion on its energy stops the layer there.", "Its first molecule's energy is -1.98 eV in r²SCAN+rVV10, where the separate calculation of its reactions on the clean face gave -1.26, at another site or in another pose or cell."]}}}, "precursor_on_a_full_layer": {"W(110)": {"note": "These take the layer as given, though r²SCAN+rVV10 doesn't show it to stay at 150 or 250 or 350 °C.", "whole_molecule": {"held_by": "no bond or hydrogen bond, going by distances", "shortest_distances_Å": {"its Hf to an inhibitor's H": 3.35}, "height_of_its_Hf_above_the_undisturbed_layer's_highest_heavy_atom_Å": 3.3, "bader_charge_of_the_bound_molecule_e": 0.0, "binding_energy_eV": {"r²SCAN+rVV10": -0.71, "rev-vdW-DF2": -0.64, "optB88-vdW": -0.95, "spread": "0.31 eV (44%)"}, "vibrations": "estimated", "desorption": {"log10_prefactor_per_second_at_250_C": 18.8, "log10_rate_constant_per_second": {"r²SCAN+rVV10": [11.6, 13.0, "at once"], "rev-vdW-DF2": [12.4, "at once", "at once"], "optB88-vdW": [8.7, 10.7, 12.0], "spread": [3.7, null, null]}}}, "fastest_reaction_by_r²SCAN+rVV10_at_250_C": {"equation": "Hf(MeCp)₂Me(OMe) → C₁₄H₁₉HfO* + H*, by C–H scission", "doubts": ["Some of these results are doubtful; see the notes after them."], "sort": "scission of one of its C–H bonds", "lengths_at_its_top_Å": {"C–H, parting": 1.88}, "barrier_eV": {"r²SCAN+rVV10": 2.76, "rev-vdW-DF2": 3.02, "optB88-vdW": 3.07, "spread": "0.31 eV (11%)"}, "top_eV": {"r²SCAN+rVV10": 2.05, "rev-vdW-DF2": 2.38, "optB88-vdW": 2.11, "spread": "0.33 eV (16%)"}, "reaction_energy_eV": {"r²SCAN+rVV10": 0.64, "rev-vdW-DF2": 0.86, "optB88-vdW": 0.62, "spread": "0.24 eV (38%)"}, "vibrations": "estimated", "log10_prefactor_per_second_at_250_C": 10.4, "notes_on_the_results": {"doubts": ["Its saddle wasn't followed down to the reactants and the products.", "Its product has a HfC₁₄H₁₉O with no bond to the face or the layer. Whether that would stay wasn't calculated.", "The search moved inhibitors by up to 2.3 Å across the face, and the energies include that. No barrier to those moves was calculated, so the layer may block more than this shows.", "The single point of the reaction's top lies 0.07 eV below the run that made its structure, so the two are probably in different electronic states."]}}, "log10_rate_of_the_fastest_reaction_per_site_per_second": {"r²SCAN+rVV10": [-27.6, -23.2, -20.2], "rev-vdW-DF2": [-31.1, -26.0, -22.8], "optB88-vdW": [-27.2, -22.9, -20.6], "spread": [3.9, 3.1, 2.6]}, "other_reactions": [{"equation": "Hf(MeCp)₂Me(OMe) → Hf(MeCp)₂(OMe)* + Me*", "doubts": ["Some of these results are doubtful; see the notes after them."], "r²SCAN+rVV10": {"top_eV": 2.09, "reaction_energy_eV": 0.37}, "notes_on_the_results": {"doubts": ["Its saddle wasn't followed down to the reactants and the products.", "Its product has a HfC₁₃H₁₇O with no bond to the face or the layer. Whether that would stay wasn't calculated.", "The search moved inhibitors by up to 1.9 Å across the face, and the energies include that. No barrier to those moves was calculated, so the layer may block more than this shows."]}}]}, "Si₃N₄": "It wasn't calculated, since this layer isn't shown to stay at any of these temperatures, by any of the methods."}, "precursor_on_a_layer_with_one_molecule_missing": {"W(110)": {"note": "These take the layer as given, though r²SCAN+rVV10 doesn't show it to stay at 150 or 250 or 350 °C.", "whole_molecule": {"held_by": "no bond or hydrogen bond, going by distances", "shortest_distances_Å": {"its Hf to an inhibitor's H": 3.34}, "height_of_its_Hf_above_the_undisturbed_layer's_highest_heavy_atom_Å": 3.3, "bader_charge_of_the_bound_molecule_e": 0.0, "binding_energy_eV": {"r²SCAN+rVV10": -0.64, "rev-vdW-DF2": -0.54, "optB88-vdW": -0.81, "spread": "0.27 eV (42%)"}, "vibrations": "estimated", "desorption": {"log10_rate_constant_per_second": {"r²SCAN+rVV10": [12.4, "at once", "at once"], "rev-vdW-DF2": ["at once", "at once", "at once"], "optB88-vdW": [10.4, 12.0, 13.1]}}}, "fastest_reaction_by_r²SCAN+rVV10_at_250_C": {"equation": "Hf(MeCp)₂Me(OMe) → C₁₄H₁₉HfO* + H*, by C–H scission", "doubts": ["Some of these results are doubtful; see the notes after them."], "sort": "scission of one of its C–H bonds", "lengths_at_its_top_Å": {"C–H, parting": 1.8}, "barrier_eV": {"r²SCAN+rVV10": 1.74, "rev-vdW-DF2": 1.92, "optB88-vdW": 1.93, "spread": "0.19 eV (11%)"}, "top_eV": {"r²SCAN+rVV10": 1.09, "rev-vdW-DF2": 1.38, "optB88-vdW": 1.11, "spread": "0.29 eV (27%)"}, "reaction_energy_eV": {"r²SCAN+rVV10": 0.4, "rev-vdW-DF2": 0.64, "optB88-vdW": 0.4, "spread": "0.24 eV (60%)"}, "vibrations": "estimated", "log10_prefactor_per_second_at_250_C": 10.0, "notes_on_the_results": {"doubts": ["By r²SCAN+rVV10 at 250 °C its H could return within a second, so its rate holds only if that H is carried off.", "Its saddle wasn't followed down to the reactants and the products.", "Its product has a HfC₁₄H₁₉O with no bond to the face or the layer. Whether that would stay wasn't calculated.", "The search met a form of the layer that lies 0.21 eV below the one that it was given, and its energies count from that.", "The search took the layer to a still lower form. Relaxed alone in r²SCAN+rVV10, it lies 0.19 eV lower for the reaction's top and 0.09 eV lower for the products on the surface, and those energies count from it. No barrier to the layer's change was calculated."]}}, "log10_rate_of_the_fastest_reaction_per_site_per_second": {"r²SCAN+rVV10": [-16.7, -14.5, -12.9], "rev-vdW-DF2": [-20.1, -17.2, -15.2], "optB88-vdW": [-16.9, -14.7, -13.1], "spread": [3.4, 2.7, 2.3]}, "other_reactions": [{"equation": "Hf(MeCp)₂Me(OMe) → Hf(MeCp)₂(OMe)* + Me*", "doubts": ["Some of these results are doubtful; see the notes after them."], "r²SCAN+rVV10": {"top_eV": 1.53, "reaction_energy_eV": 0.01}, "notes_on_the_results": {"doubts": ["Its saddle wasn't followed down to the reactants and the products.", "Its product has a HfC₁₃H₁₇O with no bond to the face or the layer. Whether that would stay wasn't calculated.", "The search met a form of the layer that lies 0.21 eV below the one that it was given, and its energies count from that."]}}], "notes_on_the_results": {"doubts": ["The search met a form of the layer that lies 0.21 eV below the one that it was given, and its energies count from that.", "The search took the layer to a still lower form. Relaxed alone in r²SCAN+rVV10, it lies 0.07 eV lower for the bound precursor, and that energy counts from it. No barrier to the layer's change was calculated."]}}, "Si₃N₄": "It wasn't calculated, since this layer isn't shown to stay at any of these temperatures, by any of the methods."}, "comparison": {"about": "These are calculated steps on ideal slabs, and no forecast of whether or where a film grows, even where the methods agree. A rule that we built on such steps called 22 of 50 published cases of selective deposition rightly (44%), where always saying “no selectivity” gets 25. What follows comes from the same states as the rates above. The precursor's uptake is how often an empty site gains it for at least a second. Where the bound molecule stays that long, every collision is assumed to count, less any that a calculated saddle before that state turns back. Otherwise it's the collisions times the chance of its likeliest reaction that leaves its central atom there. It has a range where a product can fall back or carry that atom off, or where the whole molecule, if it ignored its neighbours, would fill most sites but leaves within a second, as the further step that uses that state up takes a second or no time. Where r²SCAN+rVV10 has a by-product leave within that second, its calculated exit is the further step, and gives no range. By our own criterion the inhibitor stays where a lone molecule takes the layer's form within 100 s at 100 Pa, and then can't return to the gas within a second. A form that loses an H to a metal, or an acidic one to a bare metallic nitride's N or a metal's adsorbed O (whose hop to the metal is assumed), stays instead unless it's over 0.2 eV uphill in free energy, with that H adsorbed or gone as H₂ at 0.1 Pa, and always where we lack the H's energy. The layer is then taken to be complete, unless heat removes one of its molecules, or takes one over the top of a scission on a metal (other than a β hydrogen's), within a second, which may only thin it, and the precursor then has no rate. Nor has it where a form that wouldn't last crosses such a top, or loses one of two fragments other than H, sooner than it returns to the gas. Otherwise, where no form stays the surface is taken to be clean, though a few molecules may still break there, and where only another form does, whose layer wasn't calculated, the precursor has no rate. A layer is full by our own cut-off on what a further molecule gains, and a missing molecule's site is as it was before the inhibitor came. Further bonds, cross-links and reactions of a molecule's leftover ligands are left out, and only a few sorts of loss were searched. A form that has given off a by-product is assumed not to return, though on a hydroxylated oxide it might, by taking a neighbouring OH's proton.", "the_inhibitor's_fate": {"W(110)": {"r²SCAN+rVV10": ["thins or decomposes", "thins or decomposes", "thins or decomposes"], "rev-vdW-DF2": ["thins or decomposes", "thins or decomposes", "thins or decomposes"], "optB88-vdW": ["thins or decomposes", "thins or decomposes", "thins or decomposes"]}, "Si₃N₄": {"r²SCAN+rVV10": ["doesn't stay by the paths that were found", "doesn't stay by the paths that were found", "doesn't stay by the paths that were found"], "rev-vdW-DF2": ["doesn't stay by the paths that were found", "doesn't stay by the paths that were found", "doesn't stay by the paths that were found"], "optB88-vdW": ["doesn't stay by the paths that were found", "doesn't stay by the paths that were found", "doesn't stay by the paths that were found"], "HSE06-D3(BJ)": ["doesn't stay by the paths that were found", "doesn't stay by the paths that were found", "doesn't stay by the paths that were found"], "ωB97M-V": ["doesn't stay by the paths that were found", "doesn't stay by the paths that were found", "doesn't stay by the paths that were found"]}}, "log10_of_the_precursor's_uptake_on_W(110)_over_that_on_Si₃N₄": {"without the inhibitor": {"r²SCAN+rVV10": [8.5, 8.6, 8.6], "rev-vdW-DF2": [10.3, 10.1, 9.9], "optB88-vdW": [6.7, 7.1, 7.4], "spread": [3.6, 3.0, 2.5]}}, "at_250_C": {"the inhibitor": "By r²SCAN+rVV10, on W(110) the inhibitor thins or decomposes, and on Si₃N₄ it doesn't stay by the paths that were found. On W(110) heat breaks up a better-held molecule of the layer in very roughly 10^-6 s (C₂H₅O* → C₂H₅* + O*, -1.4 eV), though its fragments may rejoin. What that leaves can differ from the calculated gap. On W(110) H₂O removes a better-held molecule of the layer in about 10^-6 s (C₂H₅O* + H₂O → EtOH + OH*, -0.5 eV), which may only thin it, as it's crowded. What that leaves can differ from the calculated gap. On Si₃N₄ the inhibitor would react in about 10^3.8 s, so a longer dose or a slightly lower barrier would leave some of it. ", "without the inhibitor": "By r²SCAN+rVV10, on W(110) the precursor binds by 3.1 eV and stays, and is assumed to be taken up at every collision, which is an upper limit, as any barrier on its way in is left out. On W(110) its bound state already has a bond far longer than in the gas, and so is partly reacted. On Si₃N₄ the precursor is taken up by reacting (N–H* + Hf(MeCp)₂Me(OMe) → N–Hf(MeCp)₂Me* + MeOH), at about 10^-5 s⁻¹. Its calculated uptake is at least tenfold faster on W(110) by all 3 methods."}}, "run_times": {"about": "Measured hours of all the calculations that this pair draws on, most of which other records share. A card is a GPU.", "programs": ["dft", "dft", "PET-MAD-S 1.6.0", "simple-dftd3 1.7"], "r²SCAN+rVV10": {"core_hours": 2447.08, "card_hours": 0.62}, "rev-vdW-DF2": {"core_hours": 271.89}, "optB88-vdW": {"core_hours": 260.15}, "HSE06-D3(BJ)": {"core_hours": 1.67, "card_hours": 0.1}, "ωB97M-V": {"core_hours": 4.05, "card_hours": 0.19}, "searches, and other runs": {"core_hours": 743.59, "card_hours": 0.29}}}